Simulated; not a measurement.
{"formula": "BiGaO3", "space_group": "R-3", "property": "Bader charges", "method": {"name": "r²SCAN+rVV10, with Bader's analysis of the density", "program": "our DFT code", "known_error": "In our tests on over 100 crystals, our DFT code's and VASP's mean charges of an element differed by 0.01 e in the median, and by about 0.3 e at most, in perchlorates, where our DFT code's match a calculation with all the electrons."}, "notes": ["A Bader charge is not an oxidation state: in a salt it's usually smaller, and in an alloy it also counts how the atoms share the space.", "Our own script averages the atoms' charges, and gives any maximum of the density on a bond between two like atoms of a non-metal or metalloid to those atoms.", "The values leave out spin–orbit coupling.", "The remaining notes are on the crystal's structure and ground state.", "Without spin–orbit coupling, a wide gap in r²SCAN+rVV10 of an oxide of Bi is typically within about 10% of the measured edge of absorption.", "With spin–orbit coupling a gap in r²SCAN+rVV10 is usually too narrow, so it needn't be nearer the real one than the gap without."], "caution": "The crystal's structure or ground state is in some doubt; see the notes after the results.", "structure": {"cell": {"a": 5.131, "c": 19.093}, "sites": [["Bi", "6c", 0, 0, 0.108], ["Ga", "6c", 0, 0, 0.3339], ["O", "18f", 0.0008, 0.3606, 0.943]], "relaxed_in": "r²SCAN+rVV10", "starting_structure": "a calculated one from the Open Quantum Materials Database"}, "values": {"mean_charges_e": {"Bi": 1.79, "Ga": 2.03, "O": -1.27}, "mean_basin_volumes_Å3": {"Bi": 23.8, "Ga": 6.8, "O": 13.9}}, "ground_state": {"method": "r²SCAN+rVV10", "program": "our DFT code", "energy_above_hull_meV_per_atom": 75, "magnetic_order": "none"}, "notes_on_the_results": {"notes": ["The remaining notes are on the crystal's structure and ground state.", "Another structure of this formula, a measured one (COD 4002370) in space group Pcca, lies 59 meV per atom below the crystal."]}, "run_times": {"this_property": ["Our DFT code, r²SCAN+rVV10 single point with Bader charges (10 atoms, 320 k-points): 32 s on 4 vCPUs (Intel Xeon)."]}}